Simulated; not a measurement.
{"formula": "Bi2Te2O5(TeO3)2", "space_group": "P2_1/c", "property": "point defect", "of": {"defect": "interstitial Te"}, "method": {"name": "HSE06 supercell at one k-point, with the atoms held where r²SCAN left them after a search in PBEsol, and corrected for its size", "program": "VASP 6.6.1, with our DFT code for the band gap and the permittivities, and pydefect 0.10.1 for the correction", "known_error": "This sort of defect wasn't checked systematically, but donors' levels deeper than 0.1 eV were 0.3 eV from measured ones on average, and anion vacancies' 0.5 eV."}, "notes": ["Charges from +4 to −2 were calculated, in a supercell of 136 atoms whose images lie 10.7 Å apart. There, at one mean-value k-point, away from Γ, VASP relaxed 23 defect structures with PBEsol, and then, with r²SCAN, the best at each charge that the defect held. A relaxation stops, often at its first step in the second functional, once it is predicted to gain under 4 meV more in the first or 8 meV in the second, and that gain is counted. One that runs out of steps may have up to 50 meV left. The size correction (after Kumagai and Oba) uses a static permittivity of 25 to 30 by axis.", "The search stops at a charge of +4, though the defect has more electrons to lose. So a level may be missing where the Fermi level is low.", "Each charge's spin was chosen in PBEsol, at a k-point that splits degenerate levels, so a higher one may be the true one. Only its likeliest places were calculated, so a lower one may have been missed. Only the nearest neighbours are listed, so longer bonds may be left out.", "The remaining notes are on the crystal's structure and ground state.", "Without spin–orbit coupling, the gap in r²SCAN of a compound of Pb, Bi or Po can be far wider than the real one, as it is in PbTe and Bi₂Te₃.", "With spin–orbit coupling a gap in r²SCAN is usually too narrow, so it needn't be nearer the real one than the gap without."], "caution": "Some of these results are doubtful; see the notes after them.", "values": {"host_band_gap_eV": 4.07, "stable_charges": null, "transition_levels": [{"charges": "+4/0", "above_valence_band_eV": 2.17, "below_conduction_band_eV": 1.9}, {"charges": "0/-1", "above_valence_band_eV": 2.53, "below_conduction_band_eV": 1.54}, {"charges": "-1/-2", "above_valence_band_eV": 2.57, "below_conduction_band_eV": 1.49}]}, "structure": {"cell": {"a": 7.019, "b": 8.015, "c": 19.64, "beta": 105.76}, "sites": [["Bi", "4e", 0.143, 0.1183, 0.0778], ["Bi", "4e", 0.347, 0.6106, 0.915], ["Te", "4e", 0.0351, 0.1643, 0.2542], ["Te", "4e", 0.1827, 0.6431, 0.0722], ["Te", "4e", 0.3395, 0.1197, 0.926], ["Te", "4e", 0.4874, 0.0846, 0.7424], ["O", "4e", 0.0571, 0.6762, 0.9702], ["O", "4e", 0.0637, 0.6466, 0.3444], ["O", "4e", 0.0991, 0.0717, 0.958], ["O", "4e", 0.2062, 0.5226, 0.7666], ["O", "4e", 0.2077, 0.154, 0.7493], ["O", "4e", 0.2439, 0.169, 0.3925], ["O", "4e", 0.321, 0.6544, 0.5836], ["O", "4e", 0.3673, 0.519, 0.0373], ["O", "4e", 0.3856, 0.6033, 0.1885], ["O", "4e", 0.4616, 0.1724, 0.0218], ["O", "4e", 0.4765, 0.224, 0.6649]], "relaxed_in": "r²SCAN", "starting_structure": "a measured one from the Crystallography Open Database"}, "ground_state": {"method": "r²SCAN", "program": "our DFT code", "energy_above_hull_meV_per_atom": 0, "magnetic_order": "none"}, "notes_on_the_results": {"notes": ["VASP then ran HSE06 on seven of the defect's structures and on the perfect cell, with the atoms held. Those are the states that were stable in r²SCAN or might become so, and the hybrid hasn't tested any other charge. The valence-band top is the perfect cell's highest level, moved by r²SCAN's step from its k-point to the true top, and the gap of 4.1 eV is HSE06's by our DFT code. These values leave out spin–orbit coupling, which narrows the ground state's gap by 0.27 eV.", "The study in r²SCAN has these doubts. A separate search, for the crystal's doping limits, found this defect lower, with a formation energy at the valence-band top of −5.83 eV at a charge of +6. So which charges are stable isn't settled, nor is any level or energy that this undercuts. The hybrid ran only on its structures, so a level beside a charge of +6 isn't settled here either.", "As the Fermi level rises through the gap, the defect's charge seems to go from +4 to 0, then −1, then −2. (+4/0) lies 2.17 eV above the valence-band top and 1.90 eV below the conduction-band bottom. It takes more than one electron at once (negative U), and there the charge +3 lies 0.47 eV higher, +2 lies 0.02 eV higher and +1 lies 0.43 eV higher. (0/−1) lies 2.53 eV above the valence-band top and 1.54 eV below the conduction-band bottom. (−1/−2) lies 2.57 eV above the valence-band top and 1.49 eV below the conduction-band bottom.", "Counting from the valence-band top, the study from r²SCAN's energies, in the same gap, has (+4/+2) at 2.06 eV; (+2/0) at 2.08 eV; (0/−1) at 2.39 eV; (−1/−2) at 2.61 eV.", "At a charge of +4, it has 3 O at 1.83 to 1.96 Å, and 2 O atoms have moved 1.0 to 1.2 Å off their sites. At a charge of 0, it has 1 O at 2.00 Å, and 4 O atoms have moved 1.0 to 1.2 Å off their sites. At a charge of −1, with one unpaired electron and 42% of the atoms' spin on one Te, it has 1 O at 2.52 Å and 2 Te at 2.88 to 2.99 Å, and 3 O atoms have moved 1.5 to 1.9 Å away from it. At a charge of −2, it has 4 Te at 2.74 to 3.27 Å, 5 O at 3.04 to 3.26 Å and 1 Bi at 3.11 Å, and 2 O atoms have moved 1.2 to 1.6 Å away from it.", "The charge −1 is stable by only 0.02 eV, which is within this method's error, so it may not be stable at all. In such a compound of Bi, HSE06's gap may be too wide as well as too narrow, and the levels' depths err with it.", "The remaining notes are on the crystal's structure and ground state.", "The ground state's band edges weren't searched for again with spin–orbit coupling, so its gap with that may be too wide."]}, "run_times": {"this_property": ["Our DFT code, r²SCAN single point (68 atoms, 12 k-points): 15 s on 16 vCPUs (AMD EPYC).", "Our DFT code, HSE06 single point with band energies (68 atoms, 4 k-points, bands at 3 k-points): 6.6 min on 32 vCPUs (AMD EPYC).", "Our DFT code, r²SCAN single point with band energies (68 atoms, 24 k-points, bands at 4 k-points): 29 s on 16 vCPUs (AMD EPYC).", "Our DFT code, r²SCAN DFPT Γ-point phonons, permittivity and Born charges with their ground state (68 atoms, 12 k-points, further k-points of its own for the field's response): 11 min on 16 vCPUs (AMD EPYC).", "Our DFT code, r²SCAN DFPT Γ-point phonons with their ground state (68 atoms, 40 k-points): 42 min on 16 vCPUs (AMD EPYC).", "pydefect, finite-size charge corrections, 30 runs: 2 to 4 s each on 4 vCPUs, summing to 88 s.", "Its runs, timed or not, include those on the perfect crystal, and the semilocal search for the defect's structures."]}}